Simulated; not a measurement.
{"guest": "Ti", "face": "ε-TaN(10-11)", "about": "Ti in place of N, from the face inwards. That bears on whether it gathers at the face of a growing film of TaN, or is buried in it. The face was cut from the crystal with a = 5.21, c = 2.91 Å, with N outermost.", "method": "Plane-wave PAW DFT in VASP 6.6.1, with its usual datasets at 450 eV. rev-vdW-DF2 made the structures, from the proposals of the learned potential PET-MAD. RPBE, BEEF-vdW and r²SCAN+rVV10 are single points on those, with all lengths scaled to each one's own lattice. The face is an ideal one, in a small cell with no other defect, and energies are electronic unless they say otherwise. The slab is Ta45N45, 11.6 Å thick with its lowest 33 atoms held, in a cell of 0.84 nm² by 25.2 Å. Its k-mesh is 2×2 shifted for structures and 4×4 shifted for energies, which are extrapolated from a Gaussian smearing of 0.2 eV, and have a dipole correction. The slab's runs have no spin, and each state was tested for a magnet from one start in rev-vdW-DF2. Against rev-vdW-DF2's, lengths are +0.8% in RPBE, +0.4% in BEEF-vdW, -0.2% in r²SCAN+rVV10. The guest is counted from solid Ti, and the atom that it replaces from NH3 less 3/2 H2, in the gas, which needn't be in equilibrium with this compound.", "search": "One N atom was replaced in each of 4 of its planes. At each site, PET-MAD relaxed 32 starts up to 1.5 Å off the site, and DFT the lowest one or two that stayed within 2.4 Å of it and left the other atoms on theirs. Any structure in which whole planes of the film had slid was set aside, even if lower, since these values are for the unfaulted film. The guest may be lower between the atoms, on top of the face, or where a neighbour has filled the site, none of which is sought here, and nor is any barrier.", "known_errors": ["Our check against measurements, mostly quoted ones, had only lone atoms in pure metals, with no halogen and only two on a lattice site. It added the interstitials' zero-point energies. For the deepest H's energy against the enthalpy of solution in the bulk, in 14 cases (H), rev-vdW-DF2 was off by a mean 0.11 eV (24% of their mean size), and by 21% in the changes between them, which met our mark. The first figure is 42% in RPBE, 52% in BEEF-vdW and 23% in r²SCAN+rVV10. For the face's state against the deepest, beside the enthalpy of segregation, in 15 cases (C, S, Si and H), rev-vdW-DF2 was off by a mean 0.29 eV (23% of their mean size), and by 56% in the changes between them, which missed our mark. The first figure is 25% in RPBE, 25% in BEEF-vdW and 30% in r²SCAN+rVV10. Those on a lattice site were off by 0.70 eV (50%) and 0.75 eV (79%), against measurements that we had marked beforehand as weak.", "In random samples, the differences between a case's states and tops moved by a mean 0.01 eV (1% of their mean size) and at most 0.10 eV, in 174 cases, with two more k-points each way in rev-vdW-DF2. Lone atoms' formation energies then moved by a mean 0.01 eV (1% of their mean size) and at most 0.14 eV, in 171 cases. The Bader charges' grid wasn't tested.", "Our DFT code, a second code with its own datasets, differed on the energies between states and tops by a mean 0.02 eV (1% of their mean size) and at most 0.14 eV, in 122 cases, and in r²SCAN+rVV10 by a mean 0.02 eV (1% of their mean size) and at most 0.15 eV, in 122 cases. It didn't repeat the formation energies.", "On lattice sites, a larger slab moved those differences in rev-vdW-DF2 by a mean 0.11 eV (13% of their mean size) and at most 0.53 eV, in 18 cases, and the formation energies by a mean 0.09 eV (5% of their mean size) and at most 0.59 eV, in 20 cases.", "Between the atoms, a larger slab moved those differences in rev-vdW-DF2 by a mean 0.08 eV (4% of their mean size) and at most 0.37 eV, in 9 cases, and the formation energies by a mean 0.05 eV (4% of their mean size) and at most 0.20 eV, in 9 cases.", "With three times the starts, on the same potential, 1 of 119 states and 1 of 15 tops were new or over 0.05 eV lower."], "sites": [{"site_under_the_outermost_atoms_Å": 0.0, "the_guest_lies": "beside or over the vacancy, rather than in it", "formation_energy_eV": {"rev-vdW-DF2": 2.67, "RPBE": 2.36, "BEEF-vdW": 2.61, "r²SCAN+rVV10": 2.82, "range": "0.46 eV, 18% of their mean size", "signs": "agree"}, "energy_over_that_at_4.8_Å_eV": {"rev-vdW-DF2": -5.74, "RPBE": -5.46, "BEEF-vdW": -5.59, "r²SCAN+rVV10": -6.09, "range": "0.63 eV, 11% of their mean size", "signs": "agree"}, "in_rev-vdW-DF2": {"move_off_the_site_Å": 1.54, "height_over_the_clean_face's_outermost_atoms_Å": 0.8, "nearest_neighbours_Å": {"N": [2.02], "Ta": [2.62, 2.73, 3.17]}, "bader_charge_e": 0.63, "largest_move_of_a_film_atom_Å": 0.15, "it_and_its_neighbours_Å": "Ti 0.00 0.00 0.80; N -0.51 1.21 -0.75; Ta -1.32 -0.73 -1.34; Ta 2.04 -0.61 -0.90; Ta 1.15 2.65 -0.50"}}, {"site_under_the_outermost_atoms_Å": 0.8, "the_guest_lies": "beside or over the vacancy, rather than in it", "formation_energy_eV": {"rev-vdW-DF2": 2.03, "RPBE": 1.54, "BEEF-vdW": 1.84, "r²SCAN+rVV10": 2.08, "range": "0.54 eV, 29% of their mean size", "signs": "agree"}, "energy_over_that_at_4.8_Å_eV": {"rev-vdW-DF2": -6.39, "RPBE": -6.28, "BEEF-vdW": -6.35, "r²SCAN+rVV10": -6.83, "range": "0.55 eV, 9% of their mean size", "signs": "agree"}, "in_rev-vdW-DF2": {"move_off_the_site_Å": 1.68, "height_over_the_clean_face's_outermost_atoms_Å": 0.7, "nearest_neighbours_Å": {"N": [1.97], "Ta": [2.68, 2.83, 2.92, 3.04]}, "bader_charge_e": 0.72, "largest_move_of_a_film_atom_Å": 0.23, "it_and_its_neighbours_Å": "Ti 0.00 0.00 0.70; N 0.54 -1.80 0.11; Ta -1.00 -1.40 -1.35; Ta 1.53 2.04 -0.52; Ta -1.88 1.57 -0.89; Ta 2.29 -1.21 -0.88"}}, {"site_under_the_outermost_atoms_Å": 2.4, "outcome": "No minimum was found with the guest on that site. DFT's starts ended 3 with one of the film's atoms moved by over 1.5 Å."}, {"site_under_the_outermost_atoms_Å": 4.8, "the_guest_lies": "beside or over the vacancy, rather than in it", "formation_energy_eV": {"rev-vdW-DF2": 8.42, "RPBE": 7.82, "BEEF-vdW": 8.19, "r²SCAN+rVV10": 8.91, "range": "1.09 eV, 13% of their mean size", "signs": "agree"}, "in_rev-vdW-DF2": {"move_off_the_site_Å": 0.99, "height_over_the_clean_face's_outermost_atoms_Å": -4.32, "nearest_neighbours_Å": {"Ta": [2.21, 2.27, 2.6, 2.65, 2.75, 3.01, 3.05], "N": [2.22, 2.26]}, "bader_charge_e": 0.43, "largest_move_of_a_film_atom_Å": 0.64, "it_and_its_neighbours_Å": "Ti 0.00 0.00 -4.32; Ta 1.06 0.79 -6.09; N 0.73 -2.10 -4.20; N -0.02 1.14 -2.37; Ta -0.34 -1.16 -2.40; Ta -1.75 1.80 -3.63; Ta -1.14 -2.20 -5.28; Ta 1.69 1.91 -3.28; Ta 2.65 -1.25 -3.64; Ta -2.42 0.42 -6.12"}}], "doubts": ["Some of these results are doubtful; see the notes after them."], "notes_on_the_results": {"doubts": ["The state at 0.0 Å is 0.02 eV lower with spin in rev-vdW-DF2, with a moment of 1.2 μB. Every method's energy includes that gain, and the structure wasn't relaxed with it.", "The state at 4.8 Å isn't the lowest that was found. A structure with one of the film's atoms moved by over 1.5 Å lies 2.91 eV lower, in rev-vdW-DF2 on the structures' mesh, and such structures weren't sought for themselves."]}, "run_times": ["rev-vdW-DF2 single points on a crystal at several volumes in VASP, 2 runs (2 to 6 atoms): 472 to 539 s each on 16 vCPUs (AMD EPYC).", "RPBE single points on a crystal at several volumes in VASP, 2 runs (2 to 6 atoms): 63 to 100 s each on 16 vCPUs (AMD EPYC).", "BEEF-vdW single points on a crystal at several volumes in VASP, 2 runs (2 to 6 atoms): 478 to 542 s each on 16 vCPUs (AMD EPYC).", "r²SCAN+rVV10 single points on a crystal at several volumes in VASP, 2 runs (2 to 6 atoms): 160 to 345 s each on 16 vCPUs (AMD EPYC, Intel Xeon).", "a search with the learned potential PET-MAD, 5 runs (90 atoms): 61 to 107 s each on 16 vCPUs (AMD EPYC, Intel Xeon).", "rev-vdW-DF2 relaxation of a slab in VASP, with the learned potential PET-MAD choosing the steps, 10 runs (90 atoms): 694 to 4,372 s each on 16 vCPUs (AMD EPYC, Intel Xeon).", "rev-vdW-DF2 single point on a slab in VASP, with Bader's charges by critic2, 4 runs (90 atoms): 1,154 to 1,201 s each on 16 vCPUs (AMD EPYC, Intel Xeon).", "RPBE, BEEF-vdW and r²SCAN+rVV10 single points on a slab in VASP, 4 runs (90 atoms): 4,599 to 5,348 s each on 16 vCPUs (AMD EPYC, Intel Xeon).", "rev-vdW-DF2 test for spin in VASP, 4 runs (90 atoms): 1,275 to 1,547 s each on 16 vCPUs (AMD EPYC, Intel Xeon).", "rev-vdW-DF2 relaxation of a molecule, and its single points in four functionals, in VASP, 2 runs (2 to 4 atoms): 132 to 197 s each on 16 vCPUs (AMD EPYC, Intel Xeon)."]}